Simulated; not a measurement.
{"formula": "TeO2", "space_group": "Fdd2", "property": "large polarons", "method": {"name": "r²SCAN, by Fröhlich's model and Feynman's solution of it, from the band masses, the Born charges and the vibrations at Γ", "program": "dft", "known_error": "In our tests on six simple semiconductors and halides, the electrons' coupling lay within 20% of the value that follows from measurements in five (listed by Devreese, arXiv:cond-mat/0004497) and was half of it in CuCl (whose measured phonon we took from memory), and holes, edges of d or f bands and compounds of Pb, Bi or Po weren't tested."}, "notes": ["Spin–orbit coupling is left out. Where an edge is made of the levels of Te, other than s levels, it can change that carrier's mass severalfold, and the other values change with the mass.", "Masses are in electron masses, at the polar phonons' energy from each band edge, and α is the Fröhlich coupling. The model leaves out short-range forces, which can trap a carrier whatever its α.", "Here k is in the reciprocal vectors of the cell that is given.", "The remaining notes are on the crystal's structure and ground state.", "The gap in r²SCAN is typically 20 to 30% too narrow, by our tests."], "structure": {"cell": {"a": 8.207, "b": 10.389, "c": 4.496}, "sites": [["Te", "8a", 0, 0, 0], ["O", "16b", 0.1015, 0.1879, 0.9641]], "relaxed_in": "r²SCAN", "starting_structure": "a calculated one from the Alexandria database"}, "values": {"electron_frohlich_coupling": 1.98, "electron_polaron_binding_meV": 130, "electron_polaron_mass_m_e": 1.0, "hole_frohlich_coupling": null, "hole_polaron_binding_meV": null, "hole_polaron_mass_m_e": null, "mean_longitudinal_polar_phonon_meV": 64}, "ground_state": {"method": "r²SCAN", "program": "dft", "energy_above_hull_meV_per_atom": 15, "magnetic_order": "none"}, "notes_on_the_results": {"notes": ["ε∞ is 4.40 and ε₀ is 17.3, and 1/ε∞ − 1/ε₀, as a mean over directions, is 0.161. The longitudinal polar modes that screen most lie between 40 and 92 meV.", "Electrons, at Γ: the conductivity mass is 0.70, and α uses ⟨√m⟩² = 0.69. Summed over the polar modes, α is 1.98, and with a mean phonon of 64 meV the length √(ħ/2mω) is 9.3 Å. The polaron is bound by 130 meV, and its mass is 1.0.", "Holes, at a point near k = (0.27, 1, 0.45): the conductivity mass is 2.2, and α uses ⟨√m⟩² = 2.2. Summed over the polar modes, α is 3.57, and with a mean phonon of 65 meV the length √(ħ/2mω) is 5.1 Å. The polaron is bound by 243 meV, and its mass is 5.9. With the band's anisotropy, the coupling adds to the polaron's mass, to first order, as α = 4.34 would in a round band. By direction and band, the masses run from about 1.2 to 11 or more, so one mass stands for them only roughly. So heavy a carrier, with so short a length, may really be a small polaron, which this model doesn't describe. The band is no ellipsoid, and by a rough estimate its warping could change the polaron's mass by a tenth to a fifth. Another valley at a point near k = (0, 0, 0.56), 0.07 eV further from the gap, is left out. None of these numbers for the holes counts as a value, since in some directions their band turns back short of the energy at which its mass is fitted, so that the fitted masses jump from one direction to the next.", "Each band within 0.12 eV of an edge is calculated out to 0.4 Å⁻¹ from it, and interpolated smoothly between the calculated directions. The conductivity mass is from the carriers' mean squared speed in those bands, by Boltzmann's weights. Their kT is set to two fifths of the phonons' energy, so that a parabolic band's current would be carried at that energy.", "For the coupling and the range of masses, a band is taken as a parabola in each direction, which understates α and the polaron's mass where it flattens further out. Where it doesn't reach the phonons' energy, the parabola is fitted where it comes nearest to that, and is rough. In the coupling, a split-off band counts by its Boltzmann factor at 300 K, or is left out if it's over 0.04 eV away and flat in some direction. A polaron's mass is the conductivity mass times the factor that Feynman's whole solution gives for the ellipsoid that best fits its band.", "The remaining notes are on the crystal's structure and ground state.", "The crystal lies 15 meV per atom above another structure of this formula, a measured one (COD 1520934) in space group P2_12_12_1.", "Another structure of this formula, a measured one (COD 1530871) in space group P4_32_12, lies 14 meV per atom below the crystal."]}, "run_times": {"this_property": ["r²SCAN DFPT Γ-point phonons, permittivity and Born charges with their ground state (6 atoms, 5×5×5 k-mesh, further k-points of its own for the field's response): 11 s on 16 vCPUs (AMD EPYC).", "r²SCAN single point with band energies, 5 runs (6 atoms, 5×5×5 k-mesh): from 6 s (bands at 7 k-points) to 15 s (bands at 197 k-points) on 4 vCPUs (AMD EPYC), summing to 42 s.", "Together these used 5.7 vCPU-minutes."]}}